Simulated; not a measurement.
{"formula": "Co2FeGeO6", "space_group": "R3", "property": "electronic permittivity and Born charges", "method": {"name": "HSE06 perturbation theory, with the ions held, on the structure from r²SCAN+U (U = 2.3 eV on Co and 2.5 eV on Fe), in its magnetic order", "program": "dft", "known_error": "In our tests of HSE06 on 15 magnetic insulators, beside four in which it gave no value or didn't finish, the electronic permittivity was typically 6% from the measured one, and no crystal's mean error was much over 10%, except in two compounds of Eu, whose values were 20 and 51% too high."}, "notes": ["The indices and the reflectance, at normal incidence, hold well below the gap and above the vibrations, and the polarisability is by Clausius and Mossotti's relation. A single permittivity is a mean over directions, and the single index and the reflectance follow from the mean electronic permittivity. The principal indices are listed lowest first, and the birefringence is their spread.", "Tensors have x along a and y in the plane of a and b, and a Born tensor is that of the atom at its site's listed position, with a row for each direction of the field. An element's sites are numbered in the structure's order.", "The structure's stability wasn't tested in HSE06.", "The remaining notes are on the crystal's structure and ground state.", "In our tests on oxides, the gap in r²SCAN with a U missed measured ones by 0.5 eV on average, and was about as often too wide as too narrow.", "r²SCAN+U can choose the wrong magnetic order, or give one to a crystal that really has none."], "structure": {"cell": {"a": 4.945, "c": 13.596}, "sites": [["Co", "3a", 0, 0, 0], ["Co", "3a", 0, 0, 0.4787], ["Fe", "3a", 0, 0, 0.2016], ["Ge", "3a", 0, 0, 0.6863], ["O", "9b", 0.0085, 0.6972, 0.5975], ["O", "9b", 0.0465, 0.3499, 0.7534]], "relaxed_in": "r²SCAN+U (U = 2.3 eV on Co and 2.5 eV on Fe)", "starting_structure": "a calculated one from the Alexandria database"}, "values": {"electronic_permittivity": 5.27, "refractive_index": 2.3, "principal_refractive_indices": [2.254, 2.316, 2.316], "birefringence": 0.062, "reflectance_below_the_gap": 0.155, "electronic_polarisability_Å3_per_formula_unit": 13.5, "electronic_permittivity_tensor": [[5.36, 0, 0], [0, 5.36, 0], [0, 0, 5.08]], "born_charges_e": [{"site": "Co1", "mean": 2.37, "tensor": [[2.5, -0.08, 0], [0.08, 2.5, 0], [0, 0, 2.11]]}, {"site": "Co2", "mean": 2.14, "tensor": [[2.04, -0.17, 0], [0.17, 2.04, 0], [0, 0, 2.34]]}, {"site": "Fe", "mean": 3.92, "tensor": [[3.83, 0.07, 0], [-0.07, 3.83, 0], [0, 0, 4.09]]}, {"site": "Ge", "mean": 4.36, "tensor": [[4.67, 0.51, 0], [-0.51, 4.67, 0], [0, 0, 3.73]]}, {"site": "O1", "mean": -2.17, "tensor": [[-2.17, -0.14, -0.59], [0.04, -2.3, -0.43], [-0.67, -0.58, -2.03]]}, {"site": "O2", "mean": -2.1, "tensor": [[-1.8, -0.28, 0.36], [-0.23, -2.44, -0.13], [0.42, -0.28, -2.06]]}]}, "ground_state": {"method": "r²SCAN+U", "program": "dft", "energy_above_hull_meV_per_atom": 41, "magnetic_order": "antiferromagnetic"}, "run_times": {"this_property": ["HSE06 single point (20 atoms, 32 k-points, spin-polarised): 3.0 min on 16 vCPUs (Intel Xeon).", "HSE06 DFPT permittivity and Born charges with their ground state (20 atoms, 32 k-points, further k-points of its own for the field's response, spin-polarised): 3.7 min on 32 vCPUs (AMD EPYC).", "Together these used 2.8 vCPU-hours."]}}